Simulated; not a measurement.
{"formula": "PdCu2Ga2", "space_group": "C2/m", "property": "optical response and colour of a metal", "method": {"name": "r²SCAN", "program": "dft", "known_error": "In our tests on 21 metals, its reflectance near 633 nm missed the measured one by 4 percentage points in the median, but by 19 to 28 in copper, TiN and AuAl₂, and in an earlier test by 38 in VN."}, "notes": ["The spectrum is that of independent particles, without local fields or spin–orbit coupling. The free electrons' damping isn't calculated, but taken as 0.1 eV. The transitions between bands are smeared by 0.1 eV, and their lifetimes, which would smooth peaks and dips, are left out.", "A reflectance is a flat surface's at normal incidence, and the colour is that of its mirror reflection in daylight. They and ε are means over polarisations. The film is free-standing and has that mean ε, and the sunlight is AM1.5G. The sphere is far smaller than the wavelength, and a value for a range is a mean over photon energy.", "r²SCAN puts the filled d bands of Cu too high, so any transitions from them begin too low, in a true metal by some tenths of an eV.", "The lowest plasmon is taken as the first energy at which ε₁ rises through zero with an ε₂ under 2, or under 5 if that zero is sharp. The strongest peak of energy loss can lie far higher. Over 8 eV ε₁ often grazes zero, so the plasmon can be many eV wide, and another zero could have counted. Its energy hasn't been tested against measurement."], "structure": {"cell": {"a": 8.27, "b": 3.507, "c": 6.162, "beta": 131.21}, "sites": [["Pd", "2a", 0, 0, 0], ["Cu", "4i", 0.3965, 0, 0.5919], ["Ga", "4i", 0.1931, 0, 0.7784]], "relaxed_in": "r²SCAN", "starting_structure": "a calculated one from the Alexandria database"}, "values": {"unscreened_plasma_energy_of_free_electrons_eV": 7.14, "least_unscreened_plasma_energy_over_polarisations_eV": 6.16, "polarisation_of_plasmon_and_onset": "in the direction in which the crystal conducts best", "lowest_plasmon_eV": 15.79, "interband_onset_eV": null, "reflectance_percent": {"450 nm": 53, "550 nm": 62, "633 nm": 66, "650 nm": 66}, "permittivity_at_633_nm": {"ε1": -10, "ε2": 16}, "interband_ε2": {"0.5 eV": 44, "0.75 eV": 34, "1 eV": 28, "1.25 eV": 24, "1.5 eV": 20, "2 eV": 15, "3 eV": 12, "5 eV": 8.3}, "plasmonic_quality_−ε1/ε2_at_633_nm": 0.63, "colour_CIELAB": {"L*": 83, "a*": 1, "b*": 8, "C*": 8}, "sunlight_absorbed_by_an_opaque_piece_percent": 30, "daylight_through_a_10_nm_film_percent": 29, "width_of_hyperbolic_range_eV": 0.0, "absorption_of_a_small_sphere_in_water_um2_per_um3": {"400 to 700 nm": 19, "700 to 1350 nm": 4.0}, "mean_interband_ε2_from_800_to_2500_nm": 28}, "ground_state": {"method": "r²SCAN", "program": "dft", "energy_above_hull_meV_per_atom": 64, "magnetic_order": "none"}, "notes_on_the_results": {"notes": ["The free electrons' plasma energy is 7.14 eV (8.1 at 16° from a, 7.1 along b and 6.2 at 25° from c). The plasmon is given for light polarised in the direction in which the crystal conducts best. With the transitions between bands, the lowest plasmon lies at 15.79 eV, where that polarisation's ε₁ rises through zero and ε₂, with the free electrons' part, is 0.99.", "For light polarised in the direction in which the crystal conducts best, the ε₂ of the transitions between bands is already over 1 at 0.3 eV, the lowest energy that is looked at, so no onset is given. A clear window, in which it stays under 1 just above the plasmon, is looked for only where the plasmon lies under 5 eV.", "At 633 nm, by axis, ε is −17 + 14i nearly perpendicular to the bc plane, −11 + 18i along b and −2.7 + 17i at 6° from c. Depending on the polarisation, the reflectance runs from 55 to 75%, a contrast of 19 points by the unrounded values.", "The absorption of a small sphere of it in water has no strong, clear peak between 0.5 and 5 eV, but rises to 60 μm² per μm³ by 5 eV. The sphere's plasmon needs ε₁ near −3.5 and a small ε₂.", "From 2.56 eV to 2.90 eV, ε₁ is negative for one polarisation and positive for another, and that is the widest of several such stretches. But to count as hyperbolic it has to be larger in size than ε₂ in both, and no such range is 0.05 eV wide. Within that stretch it comes nearest at 2.72 eV, where ε is −6.0 + 10i nearly perpendicular to the bc plane and 0.54 + 13i at 7° from c."]}, "run_times": {"this_property": ["r²SCAN single point with independent-particle optics (5 atoms, 864 k-points, 432-point k-mesh for the optics, 69 bands, k·p interpolation between the k-points): 95 s on 4 vCPUs (AMD EPYC)."]}}